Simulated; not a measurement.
{"material": "amorphous Y₀.₉Al₀.₁O₁.₅ on InGaAs₂", "family": "amorphous insulators on silicon, germanium and other cubic channels", "design": {"channel": "InGaAs2", "host": "Y", "guest": "Al", "share": 0.1, "nitrogen": 0}, "what": "one periodic stack of amorphous Y₀.₉Al₀.₁O₁.₅ and InGaAs₂(001), with two interfaces", "formula": "Al6Ga24In24Y50As40O96", "method": "A stack is periodic, with two abrupt interfaces on InGaAs₂(001), and has no native oxide, interlayer, hydrogen or fixed charge. Both of the channel's faces end in Ga and In. The insulator has just enough extra anions to take the electrons of the faces' cut bonds. The channel is an unstrained, ordered cell of eight atoms, and not a random alloy. The insulator was melted and quenched between the faces by the learned potential PET-MAD, with every mass set to 25 u, under restraints that keep the channel whole, its back bonds free of anions, the anions apart and the film unpolarised. Then r²SCAN relaxed it for up to about eight steps at one k-point, with the channel's inner planes held, and lined up the two sides by the potentials at their atoms. The insulator's edges are medians over 6 cells of the glass alone, which PET-MAD quenched and r²SCAN relaxed. They are from PBE0 with 1/ε∞ of exact exchange, in one snapshot of PET-MAD's zero-point and 300 K vibrations. The channel's edges are HSE06's at r²SCAN's lattice, with the valence edge raised as spin–orbit coupling raises r²SCAN's. The code is our DFT code, but for the channel's lattice and spin–orbit shift and the glass's ε∞, which are VASP's.", "check_against_measurements": {"summary": "This method failed its check, against internal photoemission from one group on 12 channels and photoemission from seven groups on silicon. Between channels, a change in the insulator's conduction edge over the channel's valence edge was 0.68 eV off (root mean square), where 0.5 was allowed and predicting no change gives 0.70. A change of insulator was 0.69 eV off for electrons, against 0.64, and 0.87 for holes, against 0.92. Without silica, both were about twice as far off as predicting no change. Against internal photoemission, the conduction edges of insulators other than silica lay 0.5 eV too low on silicon, on average, and 0.5 eV too high on germanium. Barriers for holes were 0.7 eV too high on average, and Al₂O₃'s and HfO₂'s on silicon 0.9 to 2.3 eV too high. Nine of the alloy channels weren't compared, SiGe among them. The channel's gap, which the barrier for electrons subtracts, is unchecked, as are the density, the permittivity and the bonds.", "properties": {}}, "caveats": ["The potential feels no long-range field, and it sets where the ions near the interface end up, and so the interface's dipole. Melting eight pairs again in r²SCAN moved their mean barriers by up to 0.7 eV, and the standard errors leave that out.", "A stack has a gap if r²SCAN gives it over 0.3 eV at its one k-point. The others are averaged in, and the mean is unsound if they are the majority.", "By our own rule, a cell is partly crystallised if its cations' strongest Bragg peak is over half a perfect crystal's. Glassy ones have 0.15 to 0.4 of it, and some lie between.", "The hybrid's gaps of these glasses can miss those of real films by about 2 eV either way. Silica's is 9.9 eV against a measured 8.9 (Afanas'ev and Stesmans, 2000)."], "this_stack": {"electron_barrier_ev": 2.237, "hole_barrier_ev": 3.086, "r2scan_gap_at_one_k_point_ev": 1.467}, "mean_of_all_stacks": {"electron_barrier_ev": 2.742, "hole_barrier_ev": 2.581, "percent_with_a_gap": 100.0}, "partly_crystallised": false, "strongest_bragg_peak_of_the_cations": 0.21, "mean_atom_of_the_channel_faces": {"bonds_to_insulator_anions": 2.188, "bonds_to_insulator_cations": 0.0, "bonds_along_the_face": 0.0, "share_with_under_four_bonds": 0.0}, "largest_force_left_ev_angstrom": 0.132, "quench_ps": 13.8, "structure_from_learned_potential": {"lattice_angstrom": [[11.782, 0.0, 0.0], [0.0, 11.782, 0.0], [0.0, 0.0, 32.669]], "sites_fractional": [["Ga", 0.0472, 0.0166, 0.4524], ["In", 0.27, 0.2336, 0.4609], ["Ga", 0.9938, 0.5168, 0.4442], ["In", 0.3069, 0.7842, 0.4565], ["Ga", 0.5018, 0.9999, 0.4447], ["In", 0.7902, 0.2762, 0.4414], ["Ga", 0.5358, 0.4824, 0.4654], ["In", 0.6675, 0.734, 0.4742], ["As", 0.1245, 0.3734, 0.409], ["As", 0.3858, 0.1311, 0.4033], ["As", 0.1338, 0.8689, 0.4108], ["As", 0.3962, 0.622, 0.4092], ["As", 0.6229, 0.3801, 0.4043], ["As", 0.9123, 0.1255, 0.4045], ["As", 0.6176, 0.8598, 0.4078], ["As", 0.8759, 0.6568, 0.4107], ["Ga", 0.0101, 0.2586, 0.359], ["In", 0.2496, 0.0006, 0.3607], ["Ga", 0.0017, 0.7508, 0.3621], ["In", 0.2535, 0.5063, 0.3621], ["Ga", 0.5051, 0.2565, 0.3599], ["In", 0.7563, 0.0008, 0.3632], ["Ga", 0.4978, 0.7449, 0.3605], ["In", 0.7622, 0.5144, 0.3622], ["As", 0.1151, 0.125, 0.3156], ["As", 0.385, 0.375, 0.3156], ["As", 0.1151, 0.625, 0.3156], ["As", 0.385, 0.875, 0.3156], ["As", 0.6151, 0.125, 0.3156], ["As", 0.885, 0.375, 0.3156], ["As", 0.6151, 0.625, 0.3156], ["As", 0.885, 0.875, 0.3156], ["Ga", 0.0, 0.0, 0.2705], ["In", 0.25, 0.25, 0.2705], ["Ga", 0.0, 0.5, 0.2705], ["In", 0.25, 0.75, 0.2705], ["Ga", 0.5, 0.0, 0.2705], ["In", 0.75, 0.25, 0.2705], ["Ga", 0.5, 0.5, 0.2705], ["In", 0.75, 0.75, 0.2705], ["As", 0.1151, 0.375, 0.2254], ["As", 0.385, 0.125, 0.2254], ["As", 0.1151, 0.875, 0.2254], ["As", 0.385, 0.625, 0.2254], ["As", 0.6151, 0.375, 0.2254], ["As", 0.885, 0.125, 0.2254], ["As", 0.6151, 0.875, 0.2254], ["As", 0.885, 0.625, 0.2254], ["Ga", 0.0, 0.25, 0.1803], ["In", 0.25, 0.0, 0.1803], ["Ga", 0.0, 0.75, 0.1803], ["In", 0.25, 0.5, 0.1803], ["Ga", 0.5, 0.25, 0.1803], ["In", 0.75, 0.0, 0.1803], ["Ga", 0.5, 0.75, 0.1803], ["In", 0.75, 0.5, 0.1803], ["As", 0.1151, 0.125, 0.1352], ["As", 0.385, 0.375, 0.1352], ["As", 0.1151, 0.625, 0.1352], ["As", 0.385, 0.875, 0.1352], ["As", 0.6151, 0.125, 0.1352], ["As", 0.885, 0.375, 0.1352], ["As", 0.6151, 0.625, 0.1352], ["As", 0.885, 0.875, 0.1352], ["Ga", 0.9995, 0.996, 0.0919], ["In", 0.2506, 0.2549, 0.0902], ["Ga", 0.0007, 0.501, 0.0905], ["In", 0.2499, 0.7536, 0.0877], ["Ga", 0.5007, 0.9972, 0.088], ["In", 0.7411, 0.2581, 0.0912], ["Ga", 0.5004, 0.5015, 0.0887], ["In", 0.742, 0.7564, 0.0861], ["As", 0.1273, 0.3906, 0.0442], ["As", 0.3787, 0.1231, 0.0436], ["As", 0.1054, 0.8783, 0.0424], ["As", 0.3946, 0.6333, 0.0419], ["As", 0.6167, 0.3808, 0.0418], ["As", 0.8799, 0.1245, 0.0519], ["As", 0.6207, 0.8945, 0.0351], ["As", 0.8766, 0.6132, 0.0445], ["Ga", 0.9984, 0.2531, 0.0135], ["In", 0.2, 0.0493, 0.0027], ["Ga", 0.9884, 0.7368, 0.0007], ["In", 0.2374, 0.5445, 0.9952], ["Ga", 0.5123, 0.2328, 0.0019], ["In", 0.7534, 0.0538, 0.9912], ["Ga", 0.5081, 0.7588, 0.9924], ["In", 0.7897, 0.4607, 0.9942], ["O", 0.5121, 0.446, 0.8946], ["Y", 0.7475, 0.0068, 0.7707], ["Y", 0.0995, 0.6012, 0.9095], ["O", 0.0229, 0.7548, 0.685], ["O", 0.8407, 0.0721, 0.9342], ["O", 0.8005, 0.3302, 0.7507], ["Y", 0.752, 0.7512, 0.9173], ["Y", 0.3526, 0.3601, 0.9081], ["O", 0.8029, 0.134, 0.8163], ["O", 0.4203, 0.7776, 0.7777], ["O", 0.2825, 0.6886, 0.5097], ["O", 0.8101, 0.8476, 0.7401], ["O", 0.9077, 0.6444, 0.8929], ["Y", 0.2649, 0.0337, 0.6292], ["Y", 0.9843, 0.9403, 0.9257], ["Y", 0.6987, 0.2855, 0.8197], ["Y", 0.6201, 0.6218, 0.6437], ["Y", 0.5042, 0.6422, 0.7376], ["Y", 0.2148, 0.1598, 0.7285], ["O", 0.9732, 0.3788, 0.8143], ["O", 0.3934, 0.7987, 0.5899], ["O", 0.7716, 0.4841, 0.6452], ["O", 0.5617, 0.4943, 0.6942], ["O", 0.8537, 0.4333, 0.5488], ["Y", 0.993, 0.8476, 0.6257], ["Y", 0.3982, 0.3866, 0.7865], ["O", 0.9876, 0.3354, 0.6565], ["Y", 0.857, 0.4691, 0.8802], ["Y", 0.1266, 0.5929, 0.5721], ["O", 0.9471, 0.1888, 0.5786], ["O", 0.7408, 0.4712, 0.9342], ["O", 0.353, 0.2873, 0.73], ["O", 0.5436, 0.2404, 0.7848], ["O", 0.7905, 0.7467, 0.6397], ["Y", 0.3226, 0.8887, 0.735], ["O", 0.6085, 0.6861, 0.9572], ["O", 0.0975, 0.6441, 0.9759], ["Y", 0.3915, 0.4069, 0.6773], ["O", 0.7884, 0.2102, 0.5002], ["Y", 0.9801, 0.7644, 0.8446], ["O", 0.438, 0.5945, 0.6262], ["Y", 0.5992, 0.2343, 0.5131], ["Y", 0.9459, 0.1518, 0.6821], ["O", 0.2058, 0.1494, 0.5732], ["O", 0.9042, 0.327, 0.9763], ["Y", 0.2583, 0.5121, 0.4855], ["O", 0.3263, 0.7736, 0.6817], ["O", 0.8878, 0.9868, 0.6563], ["Y", 0.7265, 0.0323, 0.8767], ["O", 0.6151, 0.7109, 0.582], ["O", 0.4027, 0.9231, 0.4823], ["O", 0.9492, 0.9907, 0.4945], ["Y", 0.1456, 0.3482, 0.8409], ["O", 0.6532, 0.4186, 0.4974], ["O", 0.0686, 0.1525, 0.9764], ["Y", 0.6963, 0.3647, 0.6933], ["Y", 0.4396, 0.6422, 0.5536], ["O", 0.0271, 0.9079, 0.8072], ["O", 0.6247, 0.6591, 0.8669], ["Y", 0.3173, 0.0373, 0.5286], ["Y", 0.1895, 0.6372, 0.6994], ["O", 0.7895, 0.5993, 0.7245], ["Y", 0.7073, 0.8871, 0.6798], ["O", 0.3991, 0.1825, 0.5087], ["O", 0.1943, 0.2521, 0.9025], ["Al", 0.6354, 0.5787, 0.8216], ["Y", 0.5288, 0.1761, 0.6171], ["O", 0.8837, 0.9268, 0.5725], ["O", 0.6365, 0.9831, 0.6281], ["O", 0.393, 0.7703, 0.9536], ["O", 0.7458, 0.4787, 0.8222], ["O", 0.1333, 0.1378, 0.6632], ["O", 0.6585, 0.0879, 0.5568], ["O", 0.1976, 0.3328, 0.507], ["O", 0.8802, 0.422, 0.4685], ["O", 0.6296, 0.8837, 0.8934], ["Y", 0.4899, 0.1402, 0.7277], ["O", 0.5325, 0.6264, 0.4917], ["Y", 0.9502, 0.2123, 0.7823], ["O", 0.6833, 0.8575, 0.5223], ["O", 0.0332, 0.4207, 0.896], ["O", 0.0195, 0.5202, 0.7155], ["O", 0.2803, 0.5267, 0.9307], ["O", 0.3846, 0.7394, 0.8642], ["Y", 0.2896, 0.8548, 0.909], ["O", 0.1593, 0.9856, 0.7436], ["O", 0.6129, 0.0812, 0.4698], ["O", 0.4115, 0.4028, 0.484], ["Y", 0.2742, 0.6575, 0.8072], ["O", 0.2318, 0.0102, 0.9426], ["O", 0.3531, 0.0478, 0.6903], ["O", 0.0698, 0.5301, 0.4967], ["O", 0.8619, 0.8843, 0.8796], ["O", 0.6372, 0.0275, 0.7207], ["O", 0.1279, 0.6511, 0.846], ["Y", 0.969, 0.236, 0.9205], ["O", 0.3422, 0.5483, 0.7288], ["Y", 0.0104, 0.3568, 0.5201], ["O", 0.6007, 0.1887, 0.8702], ["O", 0.64, 0.1792, 0.9736], ["Y", 0.4518, 0.1258, 0.8325], ["Y", 0.7647, 0.0209, 0.5027], ["Y", 0.7984, 0.7428, 0.5654], ["Al", 0.7831, 0.485, 0.5066], ["Y", 0.8969, 0.4933, 0.7706], ["O", 0.1834, 0.7501, 0.7544], ["O", 0.7774, 0.2249, 0.6457], ["Y", 0.5445, 0.8154, 0.8343], ["O", 0.5887, 0.7482, 0.6902], ["O", 0.5329, 0.2994, 0.5704], ["O", 0.0548, 0.2712, 0.7284], ["O", 0.133, 0.9362, 0.5959], ["O", 0.2969, 0.0278, 0.8667], ["Y", 0.0426, 0.048, 0.5514], ["O", 0.1978, 0.4182, 0.6723], ["Y", 0.1678, 0.0203, 0.8152], ["O", 0.6555, 0.7024, 0.7878], ["O", 0.0687, 0.417, 0.5804], ["O", 0.5148, 0.5288, 0.796], ["O", 0.2511, 0.4733, 0.8114], ["Al", 0.3451, 0.7151, 0.6323], ["Y", 0.8671, 0.3566, 0.6071], ["O", 0.2055, 0.6569, 0.6273], ["Y", 0.4803, 0.624, 0.9118], ["O", 0.9138, 0.0689, 0.7404], ["O", 0.4186, 0.0397, 0.5872], ["O", 0.1309, 0.1905, 0.8005], ["O", 0.3574, 0.0583, 0.7767], ["O", 0.6076, 0.9847, 0.8174], ["O", 0.3462, 0.283, 0.6228], ["Al", 0.0694, 0.3905, 0.6971], ["O", 0.8932, 0.8121, 0.9647], ["O", 0.5439, 0.2607, 0.6778], ["Y", 0.3523, 0.3245, 0.5535], ["O", 0.1608, 0.0811, 0.488], ["Al", 0.783, 0.7129, 0.76], ["O", 0.782, 0.6342, 0.5086], ["Y", 0.7948, 0.0702, 0.604], ["Y", 0.1522, 0.2881, 0.6204], ["Y", 0.017, 0.8675, 0.7429], ["O", 0.3556, 0.2838, 0.8423], ["Y", 0.8961, 0.6168, 0.67], ["O", 0.1109, 0.8115, 0.9037], ["Al", 0.2022, 0.1044, 0.9021], ["Y", 0.555, 0.9031, 0.5766], ["O", 0.901, 0.6789, 0.7907], ["O", 0.3038, 0.5066, 0.5531], ["Y", 0.6325, 0.3146, 0.9219], ["O", 0.8065, 0.2891, 0.885], ["O", 0.9704, 0.683, 0.5917], ["O", 0.062, 0.0779, 0.8841], ["O", 0.4518, 0.2893, 0.9547]]}, "structure_after_r2scan": {"lattice_angstrom": [[11.782, 0.0, 0.0], [0.0, 11.782, 0.0], [0.0, 0.0, 32.669]], "sites_fractional": [["Ga", 0.0347, 0.0105, 0.4527], ["In", 0.2524, 0.2257, 0.4611], ["Ga", 0.9803, 0.5086, 0.4466], ["In", 0.3033, 0.7816, 0.4528], ["Ga", 0.4924, 0.9951, 0.4448], ["In", 0.7774, 0.2623, 0.4432], ["Ga", 0.5269, 0.4758, 0.4669], ["In", 0.6609, 0.7231, 0.473], ["As", 0.1182, 0.3723, 0.4097], ["As", 0.3797, 0.1307, 0.4042], ["As", 0.1259, 0.8648, 0.4104], ["As", 0.3956, 0.6201, 0.4076], ["As", 0.6165, 0.3742, 0.4056], ["As", 0.9077, 0.1227, 0.4045], ["As", 0.6115, 0.8559, 0.4079], ["As", 0.8711, 0.6528, 0.4116], ["Ga", 0.0067, 0.2558, 0.3592], ["In", 0.2463, 0.9972, 0.3614], ["Ga", 0.9985, 0.7474, 0.3622], ["In", 0.2511, 0.504, 0.3624], ["Ga", 0.5008, 0.2529, 0.3601], ["In", 0.7519, 0.9966, 0.3639], ["Ga", 0.4951, 0.7429, 0.3595], ["In", 0.7568, 0.5096, 0.3633], ["As", 0.1151, 0.125, 0.3156], ["As", 0.385, 0.375, 0.3156], ["As", 0.1151, 0.625, 0.3156], ["As", 0.385, 0.875, 0.3156], ["As", 0.6151, 0.125, 0.3156], ["As", 0.885, 0.375, 0.3156], ["As", 0.6151, 0.625, 0.3156], ["As", 0.885, 0.875, 0.3156], ["Ga", 0.0, 0.0, 0.2705], ["In", 0.25, 0.25, 0.2705], ["Ga", 0.0, 0.5, 0.2705], ["In", 0.25, 0.75, 0.2705], ["Ga", 0.5, 0.0, 0.2705], ["In", 0.75, 0.25, 0.2705], ["Ga", 0.5, 0.5, 0.2705], ["In", 0.75, 0.75, 0.2705], ["As", 0.1151, 0.375, 0.2254], ["As", 0.385, 0.125, 0.2254], ["As", 0.1151, 0.875, 0.2254], ["As", 0.385, 0.625, 0.2254], ["As", 0.6151, 0.375, 0.2254], ["As", 0.885, 0.125, 0.2254], ["As", 0.6151, 0.875, 0.2254], ["As", 0.885, 0.625, 0.2254], ["Ga", 0.0, 0.25, 0.1803], ["In", 0.25, 0.0, 0.1803], ["Ga", 0.0, 0.75, 0.1803], ["In", 0.25, 0.5, 0.1803], ["Ga", 0.5, 0.25, 0.1803], ["In", 0.75, 0.0, 0.1803], ["Ga", 0.5, 0.75, 0.1803], ["In", 0.75, 0.5, 0.1803], ["As", 0.1151, 0.125, 0.1352], ["As", 0.385, 0.375, 0.1352], ["As", 0.1151, 0.625, 0.1352], ["As", 0.385, 0.875, 0.1352], ["As", 0.6151, 0.125, 0.1352], ["As", 0.885, 0.375, 0.1352], ["As", 0.6151, 0.625, 0.1352], ["As", 0.885, 0.875, 0.1352], ["Ga", 1.0, 0.9946, 0.0917], ["In", 0.2517, 0.2532, 0.09], ["Ga", 0.0011, 0.4999, 0.0906], ["In", 0.249, 0.7533, 0.0877], ["Ga", 0.5005, 0.9958, 0.088], ["In", 0.7412, 0.2575, 0.0912], ["Ga", 0.4998, 0.5009, 0.0891], ["In", 0.7423, 0.7552, 0.086], ["As", 0.1269, 0.3894, 0.0444], ["As", 0.3749, 0.1165, 0.0439], ["As", 0.1015, 0.8732, 0.042], ["As", 0.3922, 0.6302, 0.0426], ["As", 0.613, 0.3785, 0.0422], ["As", 0.8783, 0.1212, 0.0525], ["As", 0.6181, 0.8898, 0.0351], ["As", 0.8726, 0.6074, 0.0451], ["Ga", 0.996, 0.2523, 0.015], ["In", 0.1952, 0.0447, 0.0023], ["Ga", 0.9839, 0.7289, 0.0009], ["In", 0.2357, 0.5422, 0.9952], ["Ga", 0.5093, 0.2277, 0.0037], ["In", 0.7497, 0.048, 0.9927], ["Ga", 0.5035, 0.7515, 0.9923], ["In", 0.7845, 0.4552, 0.9941], ["O", 0.5058, 0.4329, 0.8948], ["Y", 0.7334, 0.9921, 0.7719], ["Y", 0.0919, 0.5918, 0.9099], ["O", 0.0009, 0.7423, 0.6885], ["O", 0.8327, 0.0585, 0.9356], ["O", 0.7872, 0.3117, 0.7516], ["Y", 0.7455, 0.7349, 0.9174], ["Y", 0.3463, 0.3475, 0.9097], ["O", 0.7937, 0.116, 0.8181], ["O", 0.4113, 0.7619, 0.7769], ["O", 0.2797, 0.6837, 0.5045], ["O", 0.7947, 0.8324, 0.7427], ["O", 0.9044, 0.6322, 0.8929], ["Y", 0.2487, 0.9733, 0.6305], ["Y", 0.9746, 0.9261, 0.9251], ["Y", 0.6928, 0.2692, 0.8214], ["Y", 0.5993, 0.6078, 0.6442], ["Y", 0.4959, 0.6221, 0.7392], ["Y", 0.2038, 0.1561, 0.7205], ["O", 0.9621, 0.3628, 0.8151], ["O", 0.364, 0.7857, 0.5892], ["O", 0.7555, 0.4654, 0.6458], ["O", 0.5477, 0.4794, 0.695], ["O", 0.8434, 0.4178, 0.5497], ["Y", 0.9591, 0.8291, 0.6293], ["Y", 0.3932, 0.3639, 0.7913], ["O", 0.9743, 0.314, 0.6561], ["Y", 0.8526, 0.4571, 0.8791], ["Y", 0.101, 0.5673, 0.5762], ["O", 0.9283, 0.1622, 0.5826], ["O", 0.737, 0.4643, 0.9338], ["O", 0.3481, 0.2752, 0.7341], ["O", 0.5373, 0.2208, 0.7872], ["O", 0.7679, 0.7293, 0.642], ["Y", 0.3148, 0.8774, 0.7337], ["O", 0.6015, 0.6739, 0.9581], ["O", 0.094, 0.6376, 0.9762], ["Y", 0.3749, 0.3952, 0.679], ["O", 0.7794, 0.1963, 0.5022], ["Y", 0.9745, 0.7522, 0.8436], ["O", 0.419, 0.5848, 0.6266], ["Y", 0.5897, 0.22, 0.5157], ["Y", 0.9276, 0.1336, 0.683], ["O", 0.1822, 0.1054, 0.575], ["O", 0.8989, 0.3218, 0.9779], ["Y", 0.2395, 0.5095, 0.4855], ["O", 0.2843, 0.7942, 0.6723], ["O", 0.8591, 0.9687, 0.6593], ["Y", 0.7192, 0.0162, 0.8779], ["O", 0.5939, 0.7024, 0.5828], ["O", 0.3922, 0.919, 0.4818], ["O", 0.9381, 0.9757, 0.4948], ["Y", 0.1362, 0.3361, 0.8419], ["O", 0.641, 0.4051, 0.4993], ["O", 0.0674, 0.1527, 0.9785], ["Y", 0.6811, 0.3464, 0.6933], ["Y", 0.4198, 0.6392, 0.551], ["O", 0.0262, 0.8978, 0.8071], ["O", 0.6161, 0.6437, 0.8678], ["Y", 0.3021, 0.0339, 0.5282], ["Y", 0.1645, 0.6365, 0.7016], ["O", 0.7776, 0.583, 0.7256], ["Y", 0.6859, 0.8705, 0.6817], ["O", 0.3861, 0.1806, 0.5101], ["O", 0.1878, 0.2414, 0.9026], ["Al", 0.6256, 0.5617, 0.8228], ["Y", 0.4881, 0.1647, 0.6188], ["O", 0.8577, 0.909, 0.5743], ["O", 0.6144, 0.9631, 0.6295], ["O", 0.3868, 0.7605, 0.9539], ["O", 0.7361, 0.462, 0.8224], ["O", 0.1119, 0.102, 0.6619], ["O", 0.6409, 0.0681, 0.5571], ["O", 0.1864, 0.3235, 0.5093], ["O", 0.8686, 0.4095, 0.4692], ["O", 0.6225, 0.867, 0.8942], ["Y", 0.477, 0.1275, 0.7291], ["O", 0.5275, 0.6195, 0.4923], ["Y", 0.9435, 0.1913, 0.7848], ["O", 0.6697, 0.8423, 0.522], ["O", 0.0276, 0.4103, 0.8962], ["O", 0.0127, 0.5003, 0.7132], ["O", 0.2778, 0.5177, 0.9314], ["O", 0.3765, 0.7275, 0.8646], ["Y", 0.2819, 0.8449, 0.9096], ["O", 0.1535, 0.9806, 0.7415], ["O", 0.6048, 0.0731, 0.4706], ["O", 0.3979, 0.4097, 0.4874], ["Y", 0.2682, 0.6452, 0.8076], ["O", 0.2263, 0.0016, 0.9427], ["O", 0.3443, 0.0438, 0.6876], ["O", 0.0532, 0.5187, 0.5002], ["O", 0.8539, 0.8695, 0.8791], ["O", 0.6224, 0.0124, 0.7224], ["O", 0.1231, 0.6413, 0.8463], ["Y", 0.9631, 0.2253, 0.9222], ["O", 0.3255, 0.548, 0.7228], ["Y", 0.9978, 0.3395, 0.5202], ["O", 0.5954, 0.1734, 0.8723], ["O", 0.6373, 0.1743, 0.9758], ["Y", 0.4489, 0.1064, 0.8345], ["Y", 0.7531, 0.0051, 0.5043], ["Y", 0.7758, 0.7256, 0.5663], ["Al", 0.7719, 0.4707, 0.5078], ["Y", 0.884, 0.4725, 0.7699], ["O", 0.1781, 0.7467, 0.7553], ["O", 0.7636, 0.2089, 0.6489], ["Y", 0.5363, 0.7985, 0.8344], ["O", 0.5627, 0.7334, 0.691], ["O", 0.5224, 0.287, 0.5723], ["O", 0.0323, 0.2486, 0.729], ["O", 0.1018, 0.8985, 0.5984], ["O", 0.2867, 0.0153, 0.8665], ["Y", 0.0211, 0.0192, 0.555], ["O", 0.1904, 0.3462, 0.678], ["Y", 0.1737, 0.008, 0.8107], ["O", 0.6459, 0.684, 0.7888], ["O", 0.0543, 0.3895, 0.5819], ["O", 0.5032, 0.5124, 0.7978], ["O", 0.2461, 0.4592, 0.8128], ["Al", 0.3191, 0.6983, 0.6313], ["Y", 0.8533, 0.3363, 0.6078], ["O", 0.1867, 0.622, 0.632], ["Y", 0.472, 0.612, 0.9126], ["O", 0.9036, 0.0474, 0.7423], ["O", 0.3969, 0.0189, 0.5879], ["O", 0.1228, 0.1779, 0.8033], ["O", 0.3551, 0.0355, 0.7775], ["O", 0.5983, 0.9691, 0.8196], ["O", 0.3293, 0.2746, 0.6179], ["Al", 0.0547, 0.3653, 0.6968], ["O", 0.8856, 0.7984, 0.9647], ["O", 0.5241, 0.2487, 0.6779], ["Y", 0.3469, 0.3323, 0.5519], ["O", 0.1485, 0.0784, 0.4859], ["Al", 0.7748, 0.6954, 0.7616], ["O", 0.7713, 0.6199, 0.5094], ["Y", 0.7693, 0.0552, 0.6069], ["Y", 0.1381, 0.2482, 0.6189], ["Y", 0.0021, 0.8697, 0.7427], ["O", 0.3525, 0.2647, 0.8451], ["Y", 0.879, 0.5969, 0.6692], ["O", 0.1037, 0.7998, 0.9043], ["Al", 0.192, 0.0934, 0.9017], ["Y", 0.5378, 0.8923, 0.5762], ["O", 0.8914, 0.658, 0.7923], ["O", 0.28, 0.5092, 0.5535], ["Y", 0.6281, 0.3049, 0.9227], ["O", 0.8, 0.2785, 0.8861], ["O", 0.9452, 0.6559, 0.5983], ["O", 0.0478, 0.0713, 0.8887], ["O", 0.448, 0.2816, 0.9563]]}, "definitions": "The barrier for holes is the channel's valence edge less the insulator's, and that for electrons is the insulator's conduction edge less the channel's. By our own rule, the glass's valence edge passes over one filled level for every 20 anions, which in oxides usually puts it 0.2 to 0.7 eV under the highest, and with nitrogen can put it further. Its conduction edge passes over up to as many empty levels that are spread over fewer than ten atoms.", "run_times": ["r²SCAN and HSE06 on the channel's crystal in our DFT code (8 atoms): 279 s on 16 vCPUs (AMD EPYC).", "melt, quench and vibrations of the glass with PET-MAD, 6 runs (100 atoms): 1,407 to 1,757 s each on 4 vCPUs (AMD EPYC).", "r²SCAN relaxation of the glass in our DFT code, 6 runs (100 atoms): 154 to 314 s each on 16 vCPUs (AMD EPYC).", "levels of the glass in our DFT code, once with HSE06 and twice with dielectric-dependent PBE0, 6 runs (100 atoms): 286 to 358 s each on 16 vCPUs (AMD EPYC, Intel Xeon).", "melt and quench of the insulator on the channel with PET-MAD, 10 runs (240 atoms): 413 to 1,044 s each on 16 vCPUs (Intel Xeon).", "r²SCAN relaxation of the stack in our DFT code, 10 runs (240 atoms): 258 to 469 s each on 16 vCPUs (AMD EPYC, Intel Xeon)."]}